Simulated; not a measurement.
{"formula": "Gd3Pt5", "space_group": "P-62m", "property": "electric field gradients and quadrupole couplings", "method": {"name": "r²SCAN", "program": "dft", "known_error": "These runs use the DFT code's usual PAW data, as the ground state did."}, "notes": ["The gradients are for atoms at rest. Vzz is the tensor's principal value of largest size. A coupling is the size of eQVzz/h, for the isotope's tabulated quadrupole moment Q (Stone, IAEA, INDC(NDS)-0833, 2021). A site's number counts its element's sites in the structure's order.", "Spin–orbit coupling is left out, which can move the gradients at and beside Gd and Pt. In our tests it moved some heavy elements' by next to nothing, and Bi's in Bi₂Se₃ by over half.", "The gradient at Gd is less sure than the known error says: in our tests on three metals, Gd's was 0.4 to 1.6 times the measured one.", "The gradients are those of the magnetic state, whose order, uneven filling of the orbitals or slight distortion can give a site a gradient or an asymmetry that the structure's symmetry forbids. Where it makes a site's atoms differ, the largest is given. An NQR line leaves out the hyperfine field of that order, which would split it.", "The remaining notes are on the crystal's structure and ground state.", "r²SCAN can choose the wrong magnetic order in a metal."], "caution": "Some of these results are doubtful; see the notes after them.", "structure": {"cell": {"a": 7.002, "c": 3.882}, "sites": [["Gd", "3f", 0.3661, 0, 0], ["Pt", "2d", "1/3", "2/3", 0.5], ["Pt", "3g", 0.7738, 0, 0.5]], "relaxed_in": "r²SCAN", "starting_structure": "a calculated one, made by putting other elements into a structure from the Materials Project or the Crystallography Open Database and relaxing it with the learned potential PET-OMat"}, "values": {"sites": {"Gd": {"Vzz_1e21_V_per_m2": -14.7, "asymmetry": 0.38, "isotope": "155Gd", "quadrupole_coupling_size_MHz": 451, "highest_NQR_line_MHz": 231}, "Pt1": {"Vzz_1e21_V_per_m2": 34.6, "asymmetry": 0.01, "Vzz_axis": "along c"}, "Pt2": {"Vzz_1e21_V_per_m2": 33.7, "asymmetry": 0.72, "Vzz_axis": "along c"}}}, "ground_state": {"method": "r²SCAN", "program": "dft", "energy_above_hull_meV_per_atom": 0, "magnetic_order": "antiferromagnetic", "kind_of_order_is_decided_in_this_method": false}, "notes_on_the_results": {"notes": ["By Löwdin's projections in the DFT code, Pt1's d orbitals hold 9.04 electrons, and dxy + dx²−y² − (dxz + dyz)/2 − dz² is 0.00, with z along the axis of Vzz; Pt2's d orbitals hold 9.04 electrons, and dxy + dx²−y² − (dxz + dyz)/2 − dz² is −0.12, with z along the axis of Vzz. These counts move charge from anions to cations, so they compare only between sites with like neighbours, and to about 0.03 electron. A positive imbalance makes Vzz more positive, but uneven p orbitals, which aren't counted, often outweigh it.", "The gradient at Pt1 and Pt2 is what is left of large parts that cancel.", "At Gd, a coarser mesh of k-points may change the gradient by up to a quarter, or by 0.04 × 10²¹ V/m² where it is small.", "We haven't compared a gradient at Pt1 and Pt2 with measurement, so the known error doesn't cover it.", "The remaining notes are on the crystal's structure and ground state.", "The magnetic order is undecided, since the lowest states are too close to rank with confidence."]}, "run_times": {"this_property": ["r²SCAN single point with electric field gradients (16 atoms, 576 k-points, spin-polarised): 3.7 min on 16 vCPUs (Intel Xeon).", "r²SCAN single point with electric field gradients on a coarser k-mesh as a check (16 atoms, 300 k-points, spin-polarised): 2.7 min on 16 vCPUs (Intel Xeon).", "r²SCAN single point (16 atoms, 7×7×7 k-mesh, spin-polarised): 6.0 min on 16 vCPUs (Intel Xeon).", "Together these used 3.3 vCPU-hours."]}}